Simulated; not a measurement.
{"material": "amorphous Ca₀.₆Si₀.₄O₁.₄ on 4H-SiC", "family": "amorphous insulators on GaN and silicon carbide", "design": {"channel": "4H-SiC", "host": "Ca", "guest": "Si", "share": 0.4, "nitrogen": 0}, "what": "one cell of amorphous Ca₀.₆Si₀.₄O₁.₄", "formula": "Ca28O66Si19", "method": "Quenched from the melt with the learned potential PET-MAD, which also gave the vibrations, and relaxed with its cell in r²SCAN (our DFT code). The gap with vibrations is from one snapshot, so its difference from the gap at rest is noisy. A gap is at Γ. It passes over one filled level for every 20 anions, and up to as many empty ones that are spread over fewer than ten atoms. The optical permittivity is from r²SCAN in VASP.", "check_against_measurements": {"summary": "Barriers for holes were compared with 18 photoemission values from three groups, mostly of simple oxides on GaN. A change of insulator within one group's values was 0.63 eV off, against 1.03 eV for predicting no change, but among the metal oxides alone it was hardly better than predicting no change. Barriers for electrons failed the same check (1.6 eV off, no better than no change), and oxynitrides, the interface's own dipole and the other properties are unchecked.", "properties": {"barrier for holes": {"bar": "missed, with an error in a change of 0.63 eV, where 0.5 was allowed and predicting no change gives 1.03", "least_change_taken_as_resolved": "0.65 eV"}}, "failed": {"barrier for electrons": "an error in a change of 1.63 eV, against a bar of 0.50 and 1.60 for predicting no change"}}, "known_limit": "Against 12 measured cases on GaN and SiC, ten of this method's conduction edges were within about 0.8 eV, as often high as low. MgO's was about 3 eV too low, and that of an oxide of Al and Ti 1.5 eV too high. So a change in the barrier for electrons between insulators was no better than predicting none.", "caveats": ["By our own rule, a cell is partly crystallised if its cations' strongest Bragg peak is over half a perfect crystal's. Glassy ones have 0.15 to 0.4 of it, and some lie between.", "The hybrid's gaps of these glasses can miss those of real films by about 2 eV either way. Silica's is 9.9 eV against a measured 8.9 (Afanas'ev and Stesmans, 2000), and MgO's barriers on GaN are 2.3 eV for holes and 0.1 for electrons, against a measured 1.2 and 2.8 (Supardan and colleagues, 2019)."], "quench_ps": 13.8, "partly_crystallised": false, "density_g_cm3": 2.787, "optical_permittivity_zz": 2.706, "gap_ev": {"r2scan": 4.361, "hse06": 5.37, "dielectric_dependent_pbe0": 7.2, "dielectric_dependent_pbe0_with_vibrations": 7.03}, "cations": {"Ca": {"anions_around": 5.857, "median_bond_angstrom": 2.386}, "Si": {"anions_around": 4.0, "median_bond_angstrom": 1.631}}, "largest_force_left_ev_angstrom": 0.09, "structure_from_learned_potential": {"lattice_angstrom": [[11.831, 0.0, 0.0], [0.0, 11.831, 0.0], [0.0, 0.0, 11.831]], "sites_fractional": [["Si", 0.9868, 0.7597, 0.6162], ["Ca", 0.8608, 0.1229, 0.0571], ["Ca", 0.0127, 0.6263, 0.0453], ["O", 0.4731, 0.4809, 0.753], ["O", 0.7508, 0.2133, 0.5489], ["O", 0.8843, 0.0273, 0.6921], ["Si", 0.8789, 0.8749, 0.0924], ["Si", 0.2772, 0.9766, 0.8632], ["O", 0.7103, 0.1837, 0.325], ["Ca", 0.9073, 0.8152, 0.8589], ["O", 0.8534, 0.4308, 0.4668], ["O", 0.2121, 0.6471, 0.3016], ["Si", 0.1312, 0.2707, 0.3314], ["Si", 0.7629, 0.3293, 0.8287], ["Ca", 0.9558, 0.527, 0.7425], ["O", 0.651, 0.2856, 0.7587], ["O", 0.1248, 0.8472, 0.2746], ["O", 0.2838, 0.7579, 0.5275], ["O", 0.5114, 0.4041, 0.5413], ["O", 0.4409, 0.1382, 0.4477], ["O", 0.9042, 0.6447, 0.2326], ["O", 0.2972, 0.9909, 0.1153], ["Si", 0.6173, 0.146, 0.229], ["O", 0.3048, 0.4767, 0.6083], ["O", 0.021, 0.2902, 0.4159], ["O", 0.2063, 0.542, 0.0311], ["O", 0.8813, 0.3163, 0.1401], ["O", 0.2461, 0.9791, 0.469], ["Si", 0.4439, 0.3069, 0.1342], ["Ca", 0.2036, 0.5685, 0.4909], ["O", 0.548, 0.2714, 0.2249], ["O", 0.409, 0.4351, 0.1679], ["O", 0.277, 0.7749, 0.1224], ["Si", 0.5217, 0.61, 0.7775], ["Ca", 0.943, 0.2124, 0.6089], ["O", 0.6788, 0.1353, 0.1087], ["O", 0.3435, 0.8334, 0.3252], ["Ca", 0.1058, 0.955, 0.1036], ["Ca", 0.6953, 0.3369, 0.0635], ["Si", 0.1571, 0.448, 0.9436], ["Ca", 0.0182, 0.7001, 0.3676], ["Ca", 0.6319, 0.9543, 0.0159], ["Si", 0.7501, 0.1291, 0.4441], ["O", 0.7185, 0.781, 0.8413], ["O", 0.4606, 0.9132, 0.4784], ["O", 0.3353, 0.0991, 0.8635], ["O", 0.972, 0.837, 0.5031], ["Ca", 0.3352, 0.0703, 0.2883], ["O", 0.6965, 0.7282, 0.3086], ["O", 0.5366, 0.6085, 0.9128], ["Ca", 0.7226, 0.0986, 0.7577], ["Ca", 0.8058, 0.9207, 0.5524], ["O", 0.3441, 0.2203, 0.1614], ["O", 0.7344, 0.4333, 0.9118], ["O", 0.869, 0.0639, 0.4377], ["Ca", 0.0401, 0.9927, 0.3813], ["Ca", 0.2497, 0.7415, 0.712], ["O", 0.0436, 0.5077, 0.3833], ["Ca", 0.492, 0.2002, 0.8312], ["Ca", 0.4337, 0.3193, 0.3938], ["O", 0.0447, 0.412, 0.5959], ["Ca", 0.7248, 0.6157, 0.9553], ["O", 0.852, 0.7291, 0.6634], ["O", 0.0505, 0.6456, 0.583], ["O", 0.2479, 0.3479, 0.9262], ["O", 0.4891, 0.8561, 0.1088], ["O", 0.047, 0.1816, 0.0584], ["Si", 0.3254, 0.8693, 0.4633], ["O", 0.4977, 0.3113, 0.008], ["Si", 0.7153, 0.742, 0.7114], ["O", 0.5403, 0.0394, 0.2565], ["Ca", 0.5056, 0.8965, 0.751], ["Ca", 0.3024, 0.1087, 0.6234], ["O", 0.9207, 0.9613, 0.1891], ["Si", 0.9898, 0.4183, 0.4729], ["Si", 0.4197, 0.4111, 0.6434], ["O", 0.4375, 0.7082, 0.7374], ["O", 0.6571, 0.8368, 0.6358], ["Ca", 0.2386, 0.1732, 0.0093], ["O", 0.9096, 0.6315, 0.8985], ["Ca", 0.2327, 0.4782, 0.2152], ["Ca", 0.7002, 0.3876, 0.5947], ["O", 0.0504, 0.8158, 0.7228], ["Ca", 0.1882, 0.3463, 0.7093], ["O", 0.1465, 0.1382, 0.3083], ["Ca", 0.55, 0.8487, 0.295], ["O", 0.6491, 0.6176, 0.7101], ["O", 0.1244, 0.4982, 0.8223], ["O", 0.7989, 0.2208, 0.9063], ["O", 0.0388, 0.4066, 0.01], ["Ca", 0.8619, 0.4563, 0.2749], ["O", 0.8276, 0.9495, 0.9884], ["O", 0.7288, 0.5552, 0.1521], ["Si", 0.3614, 0.877, 0.0717], ["O", 0.1511, 0.9913, 0.9164], ["O", 0.7766, 0.7789, 0.1103], ["O", 0.2756, 0.9322, 0.733], ["O", 0.5851, 0.0289, 0.8614], ["Si", 0.238, 0.7726, 0.2552], ["O", 0.5011, 0.0577, 0.6439], ["O", 0.0934, 0.3387, 0.2107], ["Ca", 0.0646, 0.0097, 0.7398], ["O", 0.1246, 0.1685, 0.6636], ["O", 0.2422, 0.343, 0.3689], ["Ca", 0.407, 0.4855, 0.9709], ["O", 0.8531, 0.363, 0.7294], ["O", 0.3779, 0.2871, 0.6873], ["O", 0.6506, 0.0299, 0.4732], ["Si", 0.0122, 0.3056, 0.1017], ["O", 0.35, 0.8776, 0.9319], ["Si", 0.5154, 0.0413, 0.5107], ["Si", 0.7691, 0.6755, 0.2087], ["O", 0.9911, 0.8125, 0.0421]]}, "structure_after_r2scan": {"lattice_angstrom": [[11.457, 0.183, 0.427], [0.183, 11.538, -0.051], [0.427, -0.051, 12.241]], "sites_fractional": [["Si", 0.9952, 0.7797, 0.6338], ["Ca", 0.8708, 0.1209, 0.0341], ["Ca", 0.9764, 0.5791, 0.0645], ["O", 0.5101, 0.4835, 0.7237], ["O", 0.7544, 0.2674, 0.4595], ["O", 0.859, 0.0648, 0.6424], ["Si", 0.8505, 0.8296, 0.1442], ["Si", 0.2438, 0.9668, 0.8619], ["O", 0.7424, 0.1544, 0.275], ["Ca", 0.9446, 0.8179, 0.8987], ["O", 0.8433, 0.4826, 0.4863], ["O", 0.2289, 0.6616, 0.307], ["Si", 0.133, 0.2907, 0.3487], ["Si", 0.7866, 0.306, 0.8066], ["Ca", 0.9536, 0.5284, 0.7526], ["O", 0.6595, 0.2727, 0.7614], ["O", 0.1301, 0.8708, 0.287], ["O", 0.3267, 0.7504, 0.5151], ["O", 0.5074, 0.4093, 0.5266], ["O", 0.4468, 0.147, 0.4338], ["O", 0.8562, 0.5834, 0.2375], ["O", 0.29, 0.9997, 0.1119], ["Si", 0.6297, 0.1408, 0.2017], ["O", 0.3068, 0.5096, 0.6269], ["O", 0.0046, 0.3331, 0.4113], ["O", 0.1775, 0.521, 0.0402], ["O", 0.8878, 0.312, 0.1416], ["O", 0.2692, 0.9759, 0.4822], ["Si", 0.4525, 0.3143, 0.1415], ["Ca", 0.2056, 0.5884, 0.4886], ["O", 0.5637, 0.2743, 0.2189], ["O", 0.4049, 0.441, 0.1856], ["O", 0.2781, 0.7816, 0.1259], ["Si", 0.5344, 0.61, 0.7791], ["Ca", 0.9357, 0.2233, 0.5651], ["O", 0.6807, 0.1374, 0.0757], ["O", 0.3576, 0.8487, 0.3148], ["Ca", 0.095, 0.9388, 0.1138], ["Ca", 0.7034, 0.3436, 0.0462], ["Si", 0.1691, 0.4171, 0.9485], ["Ca", 0.9714, 0.7267, 0.3308], ["Ca", 0.6404, 0.9541, 0.9874], ["Si", 0.7666, 0.1407, 0.4038], ["O", 0.7448, 0.8098, 0.8582], ["O", 0.4925, 0.9146, 0.4513], ["O", 0.2892, 0.0994, 0.86], ["O", 0.9847, 0.8282, 0.5088], ["Ca", 0.3441, 0.07, 0.286], ["O", 0.6282, 0.6589, 0.2872], ["O", 0.5322, 0.5956, 0.9092], ["Ca", 0.6794, 0.0818, 0.716], ["Ca", 0.8093, 0.9272, 0.5269], ["O", 0.354, 0.222, 0.1683], ["O", 0.7738, 0.4165, 0.8908], ["O", 0.8915, 0.0784, 0.4185], ["Ca", 0.0805, 0.997, 0.4345], ["Ca", 0.2714, 0.7207, 0.6923], ["O", 0.0442, 0.5557, 0.3902], ["Ca", 0.4671, 0.2308, 0.8434], ["Ca", 0.4351, 0.3337, 0.3841], ["O", 0.0521, 0.4531, 0.5834], ["Ca", 0.7243, 0.6133, 0.9423], ["O", 0.8649, 0.7216, 0.6708], ["O", 0.0919, 0.6769, 0.6396], ["O", 0.2966, 0.353, 0.9322], ["O", 0.4932, 0.8613, 0.0815], ["O", 0.0464, 0.1353, 0.1158], ["Si", 0.3561, 0.8666, 0.4533], ["O", 0.5072, 0.3257, 0.017], ["Si", 0.7377, 0.7658, 0.7326], ["O", 0.5488, 0.0369, 0.2361], ["Ca", 0.4825, 0.9057, 0.7539], ["Ca", 0.2933, 0.0992, 0.6348], ["O", 0.8242, 0.8587, 0.2716], ["Si", 0.9829, 0.4672, 0.4753], ["Si", 0.4214, 0.4255, 0.6369], ["O", 0.451, 0.7128, 0.7433], ["O", 0.6754, 0.8646, 0.6636], ["Ca", 0.2455, 0.1737, 0.0292], ["O", 0.9207, 0.633, 0.9102], ["Ca", 0.2171, 0.4949, 0.2263], ["Ca", 0.6931, 0.405, 0.5971], ["O", 0.0076, 0.8759, 0.7272], ["Ca", 0.1775, 0.3557, 0.6845], ["O", 0.1609, 0.1559, 0.3544], ["Ca", 0.5698, 0.8393, 0.2604], ["O", 0.6733, 0.6376, 0.7385], ["O", 0.1112, 0.4521, 0.8383], ["O", 0.8462, 0.1919, 0.8659], ["O", 0.0826, 0.3208, 0.0116], ["Ca", 0.8208, 0.3984, 0.3169], ["O", 0.8476, 0.9316, 0.052], ["O", 0.6981, 0.5202, 0.1104], ["Si", 0.3588, 0.8833, 0.0617], ["O", 0.1103, 0.9611, 0.9191], ["O", 0.7501, 0.7363, 0.11], ["O", 0.2721, 0.9191, 0.7373], ["O", 0.5578, 0.0417, 0.8575], ["Si", 0.2456, 0.7873, 0.2598], ["O", 0.4984, 0.053, 0.6237], ["O", 0.103, 0.3298, 0.2205], ["Ca", 0.9974, 0.0687, 0.7573], ["O", 0.1101, 0.174, 0.6421], ["O", 0.2354, 0.3756, 0.3803], ["Ca", 0.4005, 0.5052, 0.0059], ["O", 0.862, 0.3513, 0.6981], ["O", 0.3751, 0.3009, 0.6835], ["O", 0.6656, 0.0547, 0.4623], ["Si", 0.0238, 0.2739, 0.1282], ["O", 0.3316, 0.8789, 0.9314], ["Si", 0.5223, 0.0491, 0.4925], ["Si", 0.7268, 0.6204, 0.1966], ["O", 0.9823, 0.7695, 0.1202]]}, "run_times": ["r²SCAN and HSE06 on the channel's crystal in our DFT code (8 atoms): 8 s on 16 vCPUs (Intel Xeon).", "melt, quench and vibrations of the glass with PET-MAD, 6 runs (113 atoms): 1,828 to 2,548 s each on 4 vCPUs (AMD EPYC).", "r²SCAN relaxation of the glass in our DFT code, 6 runs (113 atoms): 233 to 663 s each on 16 vCPUs (AMD EPYC, Intel Xeon).", "levels of the glass in our DFT code, once with HSE06 and twice with dielectric-dependent PBE0, 6 runs (113 atoms): 206 to 513 s each on 16 vCPUs (AMD EPYC, Intel Xeon).", "melt and quench of the insulator on the channel with PET-MAD, 10 runs (288 atoms): 1,222 to 1,606 s each on 16 vCPUs (AMD EPYC).", "r²SCAN relaxation of the stack in our DFT code, 10 runs (384 atoms): 162 to 609 s each on 16 vCPUs (AMD EPYC, Intel Xeon)."]}